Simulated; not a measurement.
{"property": "migration barrier of a dopant or an impurity", "host": "InGaZnO4", "host_structure": "ordered crystalline", "guest": "Mg", "defect": "interstitial Mg", "charge": 2, "unpaired_electrons": 0, "choice_of_charge": "Only this charge was tried. It needn't be the stable one at a given Fermi level.", "definition": "The highest point of the lowest path that was found on which the guest can travel without end in at least one direction, counted from the defect's lowest form (a form is a relaxed local minimum), at a fixed charge and spin. As for diffusion in equilibrium, the path needn't pass through that form, though a guest that starts there has to get out of it first. The guest may take a host atom's site while that atom stays beside it (within 3.3 Å for the lowest form, unless the path has a lower one, and about 4.6 Å on the way, or 0.3 Å more in the larger cell). It leaves out the energy to form the defect, and any trapping at others.", "method": "Plane-wave PAW DFT in our DFT code, on the host's r²SCAN lattice, with the supercell fixed and all atoms free. Forms were relaxed from many starts and joined by climbing-image elastic bands, in r²SCAN at 420 eV, in 84 sites with one mean-value k-point. The search then went on from its low forms and hops in 252 sites with one mean-value k-point. In all it took 139 relaxations and 89 bands in r²SCAN. r²SCAN's barrier is from single points on the deciding structures, at 520 eV with 2×2×2 k-points. HSE06's adds to each of those the change from r²SCAN to HSE06 in the 84-site cell, where both relaxed the forms and the bands. HSE06 had no search of its own. The barrier has no spin polarisation. Single points at 420 eV, with the searches' k-points, then tested the lowest form and the highest saddle against r²SCAN's triplet and, if that lay under 2.5 eV above, against a start with opposite spins. Warnings about magnetism can come from those. A charged cell has a uniform background, and no correction, which would nearly cancel in a barrier. There is no zero-point, thermal, spin–orbit or added dispersion term.", "known_errors": "Against measured barriers of interstitials, r²SCAN missed 13 in covalent semiconductors, mostly silicon, by 0.11 eV on average (at worst 0.75 too low); 5 of H, Li and He in TiO₂, SnO₂ and In₂O₃ by 0.42 eV on average (at worst 1.15 too low); and 10 loosely measured ones, most in nitrides, by 0.43 eV on average (at worst 1.15 too low). HSE06 did about as well. None was of a halogen or in HfO₂, ZrO₂ or Al₂O₃, and a measured barrier can include trapping or be along a harder direction. The search can miss a lower form or path. A second one, with other random starts and twice the effort, moved 3 of 97 barriers by over 0.1 eV. VASP, on the same structures, came within 0.02 eV of 18 r²SCAN barriers of closed-shell defects in hosts with a gap, on average, and 0.11 at worst.", "migration_barrier_eV": {"r2SCAN": 1.02, "HSE06": 0.88}, "r2SCAN_barrier_is_for_travel": "along [0 1 0]", "directions": {"about": "These are r²SCAN's as relaxed, and those by extent count from form A. Directions and planes are in the conventional cell, and stand for their equivalents, which together may span more dimensions than one path does. All but the lowest had a lighter search, and so are upper bounds.", "r2SCAN_barriers_by_extent_of_travel_eV": {"along [0 1 0]": 1.02, "within the (0 0 1) plane": 1.56}, "if_it_never_rests_on_a_host_site": {"r2SCAN_barrier_eV": 0.7, "from_a_form_whose_r2SCAN_energy_is_eV": 0.32, "which_is": "Mg between the sites. Nearest to the guest are 6 O at 2.04 Å."}}, "path": {"about": "Structures and energies here are r²SCAN's as relaxed, before the final single points, and energies count from form A. A letter stands for all of a form's copies by symmetry, and a hop may be taken either way. Up to five of the lowest forms are listed, with those on the path. Other atoms than those named may lie well off their sites.", "forms": {"A": {"r2SCAN_energy_eV": 0.0, "is": "Mg on a site of Zn, with a displaced Zn atom 2.7 Å from it. Nearest to the guest are 5 O at 1.94 to 2.11 Å."}, "B": {"r2SCAN_energy_eV": 0.32, "is": "Mg between the sites. Nearest to the guest are 6 O at 2.04 Å."}, "C": {"r2SCAN_energy_eV": 0.47, "is": "Mg 0.3 Å from a site of Zn, with a displaced Zn atom 2.5 Å from it. Nearest to the guest are 5 O at 1.90 to 2.22 Å."}, "D": {"r2SCAN_energy_eV": 0.5, "is": "Mg on a site of Zn, with a displaced Zn atom 2.5 Å from it. Nearest to the guest are 5 O at 1.89 to 2.16 Å."}, "E": {"r2SCAN_energy_eV": 0.54, "is": "Mg between the sites. Nearest to the guest are 5 O at 1.96 to 2.14 Å and 1 O at 2.35 Å."}, "F": {"r2SCAN_energy_eV": 0.61, "is": "Mg between the sites. Nearest to the guest are 4 O at 1.87 to 1.93 Å."}}, "hops": [{"hop": 1, "between": ["F", "E"], "largest_moves": "Mg by 1.9 Å", "r2SCAN_energies_along_it_eV": [0.61, 0.71, 1.02, 0.88, 0.72, 0.6, 0.54], "is_the_highest": true}], "a_sequence_of_hops_that_repeats": [1, 1], "at_the_highest_saddle": "Nearest to the guest are 3 O at 1.89 to 1.96 Å and 1 O at 2.26 Å.", "r2SCAN_top_of_the_lowest_path_found_that_passes_through_A_as_relaxed_eV": 1.71}, "r2SCAN_as_relaxed_by_sites_in_the_supercell_eV": {"84": 1.01, "252": 1.02, "84, for the larger cell's form and saddle": 1.01}, "structures": {"about": "The cells are the host's r²SCAN ones. The atoms are those within 4.5 Å of the guest, in Å from it, as r²SCAN relaxed them. The saddle needn't lie beside the lowest form.", "space_group": "P2/m (10)", "conventional_cell_ang": [[5.758, 0.0, 0.0], [0.0, 3.296, 0.0], [-2.003, 0.0, 8.598]], "supercell_ang": [[7.76, 9.887, -8.598], [7.76, -9.887, -8.598], [-9.513, 9.887, -8.598]], "lowest_form": ["Mg 0.00 0.00 0.00", "O 1.08 -1.59 -0.20", "O -1.95 0.08 -0.10", "O 1.10 1.72 -0.14", "O 0.02 0.11 2.09", "O 0.15 0.10 -2.10", "Zn 1.03 1.73 1.78", "Ga 1.07 -1.59 -2.36", "Zn -1.87 0.08 -2.43", "Ga 1.06 1.73 -2.44", "Zn 0.04 -3.23 0.18", "Ga -2.87 -1.58 0.10", "Ga 2.93 -1.58 0.09", "Ga -2.87 1.72 0.09", "Zn -0.01 3.49 0.04", "Ga 3.04 1.74 -0.05", "In 0.98 -1.56 3.14", "In -1.91 0.08 3.12", "O -1.93 -3.21 -0.10", "O -2.85 -1.57 2.04", "O -2.87 -1.57 -2.05", "O 0.00 -3.20 2.16", "O 3.86 0.06 -0.13", "O 2.91 -1.53 2.04", "O 0.14 -3.21 -2.16", "O 2.91 -1.56 -2.06", "O -2.84 1.73 2.03", "O -1.95 3.38 -0.09", "O -2.86 1.74 -2.04", "O 2.90 1.73 -2.06", "O 2.95 1.74 1.98", "O 0.03 3.34 2.16", "O 0.16 3.37 -2.13", "Zn -1.84 -3.21 -2.43"], "highest_saddle": ["Mg 0.00 0.00 0.00", "O -1.61 -0.97 0.22", "O 1.70 0.87 0.10", "O -0.31 0.71 -1.80", "O 0.38 -0.62 2.14", "Zn -1.59 -0.93 -1.85", "O 1.33 -2.28 0.18", "Ga 1.60 0.89 -1.90", "In -0.72 1.16 2.28", "O -1.37 2.27 0.49", "In -0.59 -2.49 1.38", "In 2.46 -0.77 1.38", "Zn -1.39 2.40 -1.58", "O 2.40 -0.82 -2.02", "O -0.42 -2.48 -2.09", "Ga 1.44 -2.44 -1.78", "O 0.61 2.70 2.48", "In 2.42 2.52 1.31", "In -3.45 -0.83 1.28", "O -2.74 0.82 2.57", "O 2.41 2.56 -2.02", "O -3.51 -0.82 -1.98", "O 1.40 0.86 -3.90", "O 3.35 0.88 2.47", "O -2.48 -2.44 2.47", "O -1.35 -0.79 -3.98", "In -0.48 4.16 1.28", "O 1.44 4.13 0.19", "Ga -0.42 0.82 -4.31", "O -1.51 -4.13 0.33", "O 4.32 -0.81 0.32", "In -3.43 2.48 1.27", "O -4.36 0.83 0.18", "Zn 0.42 -0.79 4.36"]}, "warnings_in_any_run_including_those_set_aside": {"cutoff_below_recommended": "The cutoff of 420 eV is below the recommended 500 eV.", "neb_end_point": "The first end point is at least 0.399 eV higher than another geometry on the same side of the energy maximum, so the barrier from this end point is underestimated.", "lost_moment": "An atom or the cell lost its initial magnetic moment."}, "run_times": ["a first look at one charge, with several r²SCAN relaxations side by side, in our DFT code (85 atoms): 152 s on 16 vCPUs (AMD EPYC).", "a stretch of the search, which is many r²SCAN relaxations and elastic bands, in our DFT code, 3 runs (85 to 253 atoms): 910 to 6,500 s each on 16 vCPUs (AMD EPYC).", "r²SCAN single point, in our DFT code, 2 runs (85 atoms): 20 to 21 s each on 16 vCPUs (AMD EPYC).", "r²SCAN single point, at the higher cutoff and on the finer mesh, in our DFT code, 2 runs (253 atoms): 340 to 359 s each on 16 vCPUs (AMD EPYC).", "relaxations in r²SCAN and then in HSE06, in our DFT code (85 atoms): 88 s on 16 vCPUs (AMD EPYC).", "elastic bands in r²SCAN and then in HSE06, with their ends' relaxations, in our DFT code (85 atoms): 377 s on 16 vCPUs (AMD EPYC).", "HSE06 single point, in our DFT code (85 atoms): 52 s on 16 vCPUs (AMD EPYC).", "r²SCAN single points that test a closed shell against spin-polarised states, in our DFT code, 3 runs (85 to 253 atoms): 51 to 633 s each on 16 vCPUs (AMD EPYC)."]}